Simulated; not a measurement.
{"fragment": "Ni(CH2CCH2)Cp", "formula": "NiC8H9", "abbreviations": {"Cp": "cyclopentadienyl, C5H5"}, "face": "NiSi₂(111)", "about": "Part of a network of reactions for the thermal atomic layer deposition of NiSi2 on itself. The slab was cut from the crystal at rev-vdW-DF2's lattice (a = 5.437 Å), and is 10.9 Å thick, with its lowest 50% of atoms held and Si outermost. In rev-vdW-DF2 it had the lowest surface energy of 18 endings of 9 low-index faces that aren't polar, each in its smallest cell, at chemical potentials midway between those of the film's equilibria with its two neighbouring solids. In rev-vdW-DF2's tests of this slab with Cl, CO and an adatom, a finer k-mesh than the energies' moved an energy of adsorption by up to 0.02 eV (2.5%), a wider cell (where the site was the same) by 0.009 eV (1.1%), and more held layers by 0.01 eV (1.2%), where the percentages are of those energies' mean size.", "method": "Plane-wave PAW DFT. rev-vdW-DF2 made the structures and vibrations, from starts that learned potentials proposed, and r²SCAN+rVV10, optB88-vdW and RPBE are single points on those structures. optB88-vdW is close kin to rev-vdW-DF2, so their agreement shows little, and RPBE has no dispersion, so it binds large fragments too weakly. A star marks what is adsorbed. Each fragment is alone in its cell on a clean face, where a film that grows is crowded and rough. Energies are electronic, with no zero-point energy unless they say so. The slab is Ni36Si72, with its lowest 54 atoms held, in a cell of 1.15 nm² by 27.5 Å, with a dipole correction. Its k-mesh is 2×2 shifted for structures and 3×3 shifted for energies, which are extrapolated from a Gaussian smearing of 0.2 eV. Each energy had a search for lower electronic states. rev-vdW-DF2's also tested for a magnet, and the other methods have spin only where it found one. Free molecules and solids were relaxed in rev-vdW-DF2 too, in cells and meshes of their own, and each method has one cutoff for them and the slab. Atoms count as bonded within 1.22 times the sum of their covalent radii plus 0.1 Å, and hollows of different stacking aren't told apart. Wavenumbers are with the slab held still, so by the reduced mass the stretch of a bond to one of its atoms is too low, by up to about half where that atom is much the lighter.", "search": "The learned potential PET-MAD relaxed 112 starts, which were made by docking it at random sites. It then tried 96 changes to the lowest. Another learned potential relaxed 144 more starts. DFT relaxed 5 of the proposed structures.", "known_errors": ["Against 9 binding energies of H, O and small molecules on Ru, Rh and Ir, derived from measurements, the mean absolute error was 0.33 eV (29% of the mean size) in rev-vdW-DF2, 0.49 (43%) in r²SCAN+rVV10, 0.33 (29%) in optB88-vdW and 0.29 (25%) in RPBE. In rev-vdW-DF2, all of them were too strong. RPBE's error is mostly that of NH₃ and two alkanes, which it binds too weakly or not at all. In rev-vdW-DF2, 7 differences between them of over 0.2 eV (0.61 on average) were 25% off, and 100% had the right sign. So rev-vdW-DF2 missed our pass mark (0.2 eV and 25%, with differences under 50% off and 85% right in sign). Trends between faces are barely tested. No measured case had a halogen, a precursor or a large ligand, or was on Mo or a compound.", "In all 26 whole reactions that were checked against tabulated enthalpies (of metal halides, carbonyls and RuO₄), all four methods put the way from the gaseous precursor to the film too far uphill, by a mean 1.6 to 1.9 eV a molecule (47% to 57% of the mean size). Their spread doesn't show this error, and how it's shared among the steps is unknown.", "A random 75 early fragments were searched again, about three times as hard and from another seed. In rev-vdW-DF2 that found a state over 0.1 eV lower (3% of a mean formation energy) in 6 of them, by at most 0.8 eV. The larger ones among them had had about 50 to 65 starts on PET-MAD, where later ones have 112."], "first_starts_that_became_something_else_on_PET-MAD": {"Ni(CH2CCH2)* + (Cp)*": 2, "Ni(cyclo[CH(C(CH2)2)CHCHCHCH])*": 1}, "formation_energy_eV": {"reaction": "Ni(solid) + 8 CH4(g) → Ni(CH2CCH2)(Cp)* + 11.5 H2(g)", "rev-vdW-DF2": 7.92, "r²SCAN+rVV10": 8.87, "optB88-vdW": 7.81, "RPBE": 10.25, "range": "2.44 eV, 28% of their mean size (1.06 eV without RPBE)", "signs": "agree"}, "in_rev-vdW-DF2": {"bonded": "Ni to 1 Ni and 2 Si; C to 1 Si (×2)", "bonds_to_the_slab_Å": {"Ni1–Si(s)": [2.35, 2.4], "Ni1–Ni(s)": [2.54], "C5–Si(s)": [1.93], "C13–Si(s)": [1.97]}, "own_bonds_Å": {"Ni1–C2": 2.14, "Ni1–C5": 2.04, "C2–C5": 1.42, "Ni1–C6": 2.12, "C5–C6": 1.42, "Ni1–C9": 2.14, "Ni1–C11": 2.22, "C9–C11": 1.41, "C11–C13": 1.51, "C13–C15": 1.49, "C9–C17": 1.46, "C15–C17": 1.36}, "bader_charge_e": -1.25, "bader_charges_e": {"Ni1": 0.24, "C2": -0.14, "C5": -0.68, "C6": -0.14, "C9": -0.1, "C11": -0.11, "C13": -0.55, "C15": -0.05, "C17": -0.03}, "work_function_eV": {"clean": 4.74, "with_it": 4.18}, "d_band_centre_of_the_bonded_atoms_when_clean_eV": -2.67, "largest_move_of_a_slab_atom_Å": 0.2, "poses_and_their_eV_above_it_on_the_structures_mesh": [["Ni to 1 Ni and 2 Si; C to 1 Si (×2)", 0.0], ["Ni to 1 Ni and 2 Si; C to 1 Si (×3)", 0.3], ["Ni to 1 Ni and 2 Si; C to 1 Si (×2)", 0.4], ["Ni to 1 Ni and 1 Si; C to 1 Si (×3)", 0.45], ["Ni to 2 Ni and 4 Si; C to 1 Si (×3); C to 1 Ni and 1 Si", 0.74]], "structure_Å": "Ni1 0.00 0.00 1.54; C2 -1.22 1.53 2.42; H3 -2.20 1.80 2.00; H4 -1.24 1.24 3.47; C5 -0.03 2.02 1.84; C6 1.20 1.54 2.38; H7 2.15 1.82 1.92; H8 1.26 1.28 3.44; C9 0.30 -1.27 3.23; H10 0.06 -0.55 4.01; C11 -0.66 -1.92 2.43; H12 -1.73 -1.80 2.55; C13 -0.09 -3.26 2.01; H14 -0.74 -4.08 2.39; C15 1.28 -3.27 2.61; H16 1.99 -4.08 2.47; C17 1.50 -2.10 3.27; H18 2.43 -1.82 3.77; Ni(s) -0.02 0.61 -0.92; Si(s) -1.83 -0.47 0.07; Si(s) 1.79 -0.49 0.10; Si(s) -0.03 2.79 0.07; Si(s) -0.04 -3.68 0.08"}, "run_times": ["a search for a fragment's poses with the learned potential PET-MAD (126 atoms): 1,299 s on 16 vCPUs (AMD EPYC).", "relaxations with a learned potential, and not DFT (126 atoms): 24 s on one shared H100.", "rev-vdW-DF2 relaxation of a slab, 6 runs (108 to 126 atoms): 33 to 294 s each on 16 vCPUs (AMD EPYC).", "rev-vdW-DF2 single point on a slab, with a search for lower electronic states, 3 runs (108 to 126 atoms): 26 to 305 s each on 16 vCPUs (AMD EPYC).", "r²SCAN+rVV10 single point on a slab, with a search for lower electronic states, 2 runs (108 to 126 atoms): 128 to 151 s each on 16 vCPUs (AMD EPYC).", "optB88-vdW single point on a slab, with a search for lower electronic states, 2 runs (108 to 126 atoms): 47 to 60 s each on 16 vCPUs (AMD EPYC).", "RPBE single point on a slab, with a search for lower electronic states, 2 runs (108 to 126 atoms): 45 to 57 s each on 16 vCPUs (AMD EPYC).", "rev-vdW-DF2 force constants of an adsorbate by finite differences in the DFT code, 3 runs (126 atoms): 537 to 740 s each on 16 vCPUs (AMD EPYC)."]}